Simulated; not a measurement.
{"material": "amorphous SiO₂/largely crystalline HfO₂ with an oxide layer of 50% Lu and 50% Sc", "family": "dipole layers between amorphous silica and largely crystalline hafnia", "design": {"dopant": "Sc", "codopant": "Lu", "share": 50}, "added_cations_1e14_per_cm2": {"Lu": 3.63, "Sc": 3.63}, "method": "Learned potentials made this structure. NEP89 quenched the two films, and PET-MAD relaxed them, and then, with every mass set to 25 u, melted the middle of the stack at 5000 K, held it at 3200 K for 4.5 ps, cooled it to 1400 K in 9 ps and then to 100 K, and relaxed it. r²SCAN at 500 eV (PAW, Γ point, dipole correction) then relaxed it for up to 12 steps, towards 0.12 eV/Å. Atoms tagged 0 stayed where the potentials put them, and those tagged 2 moved as one body. The undoped stacks' and crystalline oxides' values were calculated beforehand in the DFT code, with the same PAW files. A threshold shift is the vacuum step of a blank, which is the same stack with a layer of HfO₂, less this stack's.", "check_against_measurements": "This method missed its check: for six elements, differences between mean shifts were 0.32 V off, where 0.25 was allowed and predicting no change gives 0.44. That supports a large change's direction, and not its size. The other quantities are unchecked. No measured shift was compared for Lu. Measured with Sc alone, in other stacks: −0.05 V for a whole film of its oxide, with fixed charge taken out (Adachi et al., ECS Transactions 11(4), 157, 2007).", "limits": "There is no silicon channel, gate metal or fixed charge, and the layer was put at the interface by hand. The potentials have no explicit long-range electrostatics. PET-MAD's energies favour large dipoles more than r²SCAN's do, so it probably exaggerates differences between layers. The slab's free faces can set its gap. The melt's height is fixed by an assumed volume for each oxide, which the added thickness mostly repeats.", "note": "This is one small glass. Its step scatters from glass to glass by 0.6 to 1.2 V, depending on the layer, so only the mean of many is a prediction. A state's shares are as the DFT code divides it among the atoms, and another division would give other shares.", "zero_of_the_shifts": "The blank only adds HfO₂ to HfO₂, which should shift nothing, yet its vacuum step lies 0.26 ± 0.05 V from that of the stack with no layer, for an unknown cause. So the zero of these shifts is unsure by about that much, and those from the blank were mostly more negative than the measured ones. This layer's mean shift is negative from the blank and positive from the stack with no layer, so the calculation doesn't show which way it moves a threshold.", "threshold_shift_of_all_cells_V": {"mean": -0.151, "standard_error": 0.079, "cells": 128, "mean_from_the_stack_with_no_layer": 0.113}, "r2SCAN": {"vacuum_step_hafnia_less_silica_eV": -2.076, "slab_gap_eV": 3.883, "highest_filled_state_shares": {"Si": 0.02, "O": 0.91, "Hf": 0.02, "Sc": 0.0, "Lu": 0.05}, "lowest_empty_state_shares": {"Si": 0.0, "O": 0.39, "Hf": 0.59, "Sc": 0.02, "Lu": 0.0}, "threshold_shift_V": 0.21, "largest_force_left_eV_per_angstrom": 0.113, "dopants": {"Lu": {"effective_coordination_number": 5.76, "oxygen_bond_angstrom": 2.259, "share_of_its_oxygens_on_Si": 0.48, "share_of_its_oxygens_on_Hf": 0.71}, "Sc": {"effective_coordination_number": 5.13, "oxygen_bond_angstrom": 2.062, "share_of_its_oxygens_on_Si": 0.42, "share_of_its_oxygens_on_Hf": 0.74}}, "Si_O_Si_bridges": 38, "oxygens_on_one_Si": 20, "O_O_bonds": 0}, "structure_from_the_learned_potentials": {"cell_angstrom": [10.5, 10.5, 29.0], "elements": "Si O O O O Si O Si O O O O O O O O Si O O O O Si Si O Si Si Si Si O O O O O O O O O Si O O O Si Si O O O Si O Si Si Si Si O O Si O O O O O O O Si Si O O Si Si O Si O O O O O O O Hf O O O O O O Hf Hf Hf Hf Hf Hf Hf O O Hf Hf Hf Hf Hf Hf Hf Hf Hf Hf O O O O O Hf O O O Hf O O Hf O O O O O O O O O O O O O Hf O O Hf O O O O O Hf O O O O O O Sc O O Sc O O O O O O Sc O O Lu O Lu Lu Sc Lu", "tags": "00000110011001011111111110001000100000011011111001110100100101001111111022111212111212111222212111111221221221112122111222122212221122221112211211111111111111111111", "positions_angstrom": [[9.438, 1.567, 7.492], [3.667, 6.087, 7.652], [10.252, 8.343, 5.872], [7.912, 2.169, 7.645], [0.241, 3.894, 8.773], [0.57, 7.951, 12.429], [1.345, 2.308, 16.112], [0.986, 3.529, 7.4], [6.335, 0.138, 7.407], [6.962, 5.449, 11.449], [5.612, 7.488, 12.174], [3.45, 8.221, 9.175], [4.907, 9.695, 5.515], [1.208, 1.364, 11.458], [9.073, 8.654, 8.371], [3.001, 0.757, 13.33], [1.953, 5.279, 11.913], [6.797, 0.304, 11.448], [1.067, 5.379, 10.569], [4.718, 6.468, 14.575], [1.697, 6.775, 12.527], [6.379, 6.83, 10.898], [8.317, 0.159, 12.143], [10.408, 7.794, 13.967], [10.2, 4.961, 9.851], [6.342, 1.71, 7.762], [2.511, 9.424, 8.585], [1.383, 8.343, 6.075], [1.352, 9.365, 12.382], [2.467, 2.821, 7.522], [5.47, 8.047, 7.455], [5.261, 2.635, 6.946], [8.203, 1.231, 13.365], [9.355, 0.16, 6.712], [1.267, 4.969, 6.726], [10.402, 2.577, 6.636], [9.43, 6.233, 9.112], [3.481, 10.419, 5.927], [10.253, 1.352, 8.886], [1.553, 10.169, 9.654], [5.386, 6.557, 9.648], [2.72, 5.62, 6.405], [2.183, 7.806, 18.632], [9.233, 4.284, 10.983], [5.915, 1.806, 9.279], [2.13, 5.596, 15.799], [1.498, 0.426, 12.82], [7.583, 8.795, 6.126], [6.082, 9.27, 6.591], [6.084, 1.679, 10.844], [5.792, 7.401, 13.811], [9.104, 7.701, 9.734], [2.229, 6.995, 5.641], [9.474, 0.255, 10.995], [9.071, 9.065, 6.782], [2.196, 9.582, 5.356], [8.551, 10.066, 15.807], [1.453, 8.596, 7.681], [3.56, 4.339, 5.739], [7.467, 0.955, 17.884], [3.37, 10.364, 7.567], [10.156, 7.873, 11.027], [4.518, 7.212, 8.464], [3.714, 2.834, 6.425], [8.395, 9.196, 12.74], [7.969, 4.055, 13.472], [7.189, 10.42, 16.607], [7.849, 4.174, 11.841], [0.426, 0.754, 13.96], [0.366, 0.663, 10.223], [4.606, 1.508, 11.42], [3.457, 1.497, 5.496], [0.255, 9.966, 21.617], [3.759, 2.192, 21.825], [8.977, 6.102, 19.85], [1.387, 4.084, 12.949], [0.245, 3.408, 18.17], [7.258, 0.72, 23.206], [6.158, 4.087, 15.727], [7.254, 9.966, 21.619], [5.465, 2.24, 13.665], [7.369, 3.596, 18.085], [10.493, 0.77, 17.765], [5.506, 7.127, 23.637], [8.984, 2.391, 18.32], [3.757, 0.718, 23.204], [1.326, 3.942, 14.948], [7.2, 10.196, 19.56], [0.475, 6.795, 15.923], [2.006, 8.557, 22.102], [9.006, 3.31, 22.121], [9.004, 4.684, 23.591], [2.007, 1.87, 23.641], [7.182, 2.485, 14.571], [5.506, 8.557, 22.101], [0.134, 10.346, 19.559], [4.287, 5.012, 15.83], [2.047, 2.291, 18.09], [7.242, 4.991, 19.549], [3.86, 4.916, 19.396], [3.794, 10.289, 19.458], [7.255, 5.976, 23.216], [3.755, 5.977, 23.215], [5.428, 3.58, 19.87], [9.005, 7.126, 23.637], [5.504, 9.931, 23.568], [7.041, 2.886, 11.304], [2.004, 4.684, 23.59], [5.507, 3.309, 22.122], [1.699, 8.792, 19.878], [9.028, 8.907, 19.654], [3.68, 0.99, 17.848], [0.256, 5.976, 23.214], [7.243, 6.31, 17.846], [3.754, 4.717, 21.636], [0.257, 0.72, 23.205], [9.035, 3.623, 20.006], [9.026, 7.371, 16.187], [3.661, 3.589, 17.736], [0.255, 4.718, 21.635], [5.506, 4.685, 23.59], [7.256, 4.719, 21.635], [2.094, 3.692, 19.878], [0.256, 2.195, 21.826], [9.009, 9.929, 23.57], [2.005, 7.126, 23.635], [10.118, 5.05, 15.26], [3.756, 7.44, 21.82], [0.255, 7.44, 21.818], [9.006, 8.556, 22.102], [6.769, 9.16, 17.606], [8.97, 0.967, 19.883], [2.008, 3.309, 22.121], [9.007, 1.869, 23.643], [7.256, 7.44, 21.819], [7.258, 2.194, 21.827], [3.455, 4.797, 11.696], [7.265, 6.789, 14.263], [0.239, 4.945, 19.479], [5.509, 1.869, 23.644], [2.007, 9.932, 23.57], [4.365, 5.997, 17.614], [2.148, 6.287, 19.269], [3.751, 9.965, 21.617], [5.636, 8.848, 19.976], [5.532, 7.468, 18.358], [5.529, 0.856, 19.632], [10.403, 6.016, 17.793], [10.167, 1.042, 15.708], [7.598, 7.757, 10.339], [3.358, 3.624, 14.734], [1.935, 0.868, 19.649], [1.267, 8.119, 17.337], [3.655, 8.502, 18.376], [5.846, 8.948, 14.296], [8.462, 8.448, 14.489], [5.518, 6.125, 19.859], [6.188, 0.855, 15.749], [3.612, 2.953, 12.698], [8.785, 2.453, 16.047], [5.5, 2.32, 18.003], [7.991, 5.382, 15.715], [8.935, 7.334, 18.266], [5.078, 0.216, 13.291]]}, "structure_after_r2SCAN": {"cell_angstrom": [10.5, 10.5, 29.0], "elements": "Si O O O O Si O Si O O O O O O O O Si O O O O Si Si O Si Si Si Si O O O O O O O O O Si O O O Si Si O O O Si O Si Si Si Si O O Si O O O O O O O Si Si O O Si Si O Si O O O O O O O Hf O O O O O O Hf Hf Hf Hf Hf Hf Hf O O Hf Hf Hf Hf Hf Hf Hf Hf Hf Hf O O O O O Hf O O O Hf O O Hf O O O O O O O O O O O O O Hf O O Hf O O O O O Hf O O O O O O Sc O O Sc O O O O O O Sc O O Lu O Lu Lu Sc Lu", "tags": "00000110011001011111111110001000100000011011111001110100100101001111111022111212111212111222212111111221221221112122111222122212221122221112211211111111111111111111", "positions_angstrom": [[9.438, 1.567, 7.492], [3.667, 6.087, 7.652], [10.252, 8.343, 5.872], [7.912, 2.169, 7.645], [0.241, 3.894, 8.773], [0.553, 8.041, 12.356], [1.15, 2.589, 15.854], [0.986, 3.529, 7.4], [6.335, 0.138, 7.407], [7.05, 5.592, 11.372], [5.602, 7.613, 12.067], [3.45, 8.221, 9.175], [4.907, 9.695, 5.515], [1.341, 1.426, 11.433], [9.073, 8.654, 8.371], [3.01, 0.8, 13.362], [1.943, 5.396, 11.783], [6.842, 0.487, 11.506], [1.111, 5.532, 10.419], [4.564, 6.726, 14.4], [1.643, 6.832, 12.497], [6.395, 6.93, 10.824], [8.375, 0.355, 12.168], [10.338, 7.961, 13.856], [10.23, 4.997, 9.814], [6.342, 1.71, 7.762], [2.511, 9.424, 8.585], [1.383, 8.343, 6.075], [1.43, 9.399, 12.288], [2.467, 2.821, 7.522], [5.47, 8.047, 7.455], [5.261, 2.635, 6.946], [8.3, 1.44, 13.394], [9.355, 0.16, 6.712], [1.267, 4.969, 6.726], [10.402, 2.577, 6.636], [9.43, 6.233, 9.112], [3.481, 10.419, 5.927], [10.253, 1.352, 8.886], [1.57, 10.201, 9.645], [5.402, 6.55, 9.616], [2.72, 5.62, 6.405], [1.995, 8.19, 18.407], [9.298, 4.314, 10.966], [5.911, 1.816, 9.268], [2.018, 5.864, 15.613], [1.547, 0.436, 12.785], [7.583, 8.795, 6.126], [6.082, 9.27, 6.591], [6.067, 1.781, 10.834], [5.762, 7.513, 13.689], [9.104, 7.716, 9.705], [2.229, 6.995, 5.641], [9.548, 0.451, 11.052], [9.071, 9.065, 6.782], [2.196, 9.582, 5.356], [8.43, 10.292, 15.67], [1.453, 8.596, 7.681], [3.56, 4.339, 5.739], [7.247, 1.326, 17.581], [3.37, 10.364, 7.567], [10.148, 7.952, 10.975], [4.518, 7.212, 8.464], [3.714, 2.834, 6.425], [8.43, 9.361, 12.664], [7.961, 4.22, 13.368], [7.039, 10.688, 16.374], [7.873, 4.289, 11.745], [0.421, 0.701, 13.876], [0.426, 0.735, 10.219], [4.576, 1.54, 11.359], [3.457, 1.497, 5.496], [0.077, 10.393, 21.355], [3.581, 2.619, 21.563], [8.825, 6.486, 19.645], [1.279, 4.18, 12.731], [0.103, 3.688, 17.95], [7.08, 1.146, 22.944], [5.966, 4.26, 15.592], [7.076, 10.392, 21.357], [5.377, 2.492, 13.474], [7.279, 4.045, 17.805], [10.258, 1.077, 17.481], [5.328, 7.553, 23.375], [8.832, 2.73, 18.049], [3.579, 1.145, 22.942], [1.212, 4.219, 14.716], [7.014, 10.59, 19.302], [0.36, 7.057, 15.705], [1.828, 8.984, 21.839], [8.829, 3.737, 21.859], [8.827, 5.111, 23.328], [1.83, 2.296, 23.379], [7.049, 2.768, 14.402], [5.328, 8.983, 21.839], [-0.048, 10.703, 19.276], [4.123, 5.262, 15.633], [1.904, 2.624, 17.795], [7.087, 5.408, 19.306], [3.685, 5.317, 19.145], [3.649, 10.67, 19.185], [7.078, 6.403, 22.954], [3.578, 6.404, 22.953], [5.282, 3.989, 19.589], [8.828, 7.552, 23.374], [5.327, 10.358, 23.306], [7.005, 3.034, 11.221], [1.826, 5.111, 23.328], [5.329, 3.735, 21.86], [1.544, 9.183, 19.651], [8.858, 9.284, 19.425], [3.573, 1.36, 17.574], [0.078, 6.402, 22.952], [7.094, 6.711, 17.662], [3.576, 5.143, 21.374], [0.079, 1.146, 22.942], [8.865, 3.993, 19.75], [8.906, 7.596, 16.018], [3.477, 3.958, 17.484], [0.077, 5.144, 21.373], [5.328, 5.111, 23.328], [7.079, 5.145, 21.373], [1.936, 4.077, 19.635], [0.078, 2.621, 21.564], [8.831, 10.356, 23.307], [1.827, 7.552, 23.373], [10.023, 5.31, 15.075], [3.578, 7.867, 21.558], [0.077, 7.866, 21.556], [8.828, 8.982, 21.84], [6.583, 9.499, 17.41], [8.784, 1.333, 19.613], [1.83, 3.735, 21.859], [8.829, 2.295, 23.381], [7.078, 7.866, 21.556], [7.08, 2.621, 21.565], [3.443, 4.903, 11.608], [7.173, 6.835, 14.181], [0.075, 5.248, 19.241], [5.331, 2.296, 23.382], [1.829, 10.358, 23.308], [4.232, 6.338, 17.378], [2.0, 6.676, 19.032], [3.574, 10.392, 21.354], [5.425, 9.264, 19.722], [5.357, 7.832, 18.118], [5.373, 1.267, 19.39], [10.224, 6.256, 17.575], [9.943, 1.302, 15.407], [7.595, 7.863, 10.277], [3.232, 3.863, 14.529], [1.767, 1.231, 19.335], [0.972, 8.457, 17.184], [3.456, 8.88, 18.093], [5.968, 9.05, 14.198], [8.267, 8.604, 14.386], [5.334, 6.533, 19.643], [6.052, 0.992, 15.394], [3.472, 3.003, 12.529], [8.62, 2.82, 15.87], [5.353, 2.753, 17.759], [7.929, 5.516, 15.736], [8.846, 7.694, 18.062], [5.089, 0.373, 13.31]]}, "run_times": ["melt and quench of 2 cells with the learned potential PET-MAD, 64 runs (164 atoms): 2,068 to 5,318 s each on 4 vCPUs (AMD EPYC, Intel Xeon).", "r²SCAN relaxation, 128 runs (164 atoms): 130 to 958 s each on 16 vCPUs (AMD EPYC, Intel Xeon).", "HSE06 single point, 4 runs (164 atoms): 495 to 709 s each on 16 vCPUs (AMD EPYC)."]}